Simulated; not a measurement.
{"formula": "Rb2KTlF6", "space_group": "P2_1/c", "property": "electric field gradients and quadrupole couplings", "method": {"name": "r²SCAN", "program": "dft", "known_error": "In our tests on 74 crystals, 83 quadrupole couplings of various elements lay typically 10% from the measured ones, and within 25% four times in five, though small ones can be far off."}, "notes": ["The gradients are for atoms at rest. Vzz is the tensor's principal value of largest size. A coupling is the size of eQVzz/h, for the isotope's tabulated quadrupole moment Q (Stone, IAEA, INDC(NDS)-0833, 2021). A site's number counts its element's sites in the structure's order.", "Spin–orbit coupling is left out, which can move the gradients at and beside Tl. In our tests it moved some heavy elements' by next to nothing, and Bi's in Bi₂Se₃ by over half.", "We haven't compared a gradient at Tl with measurement, so the known error doesn't cover it.", "The remaining notes are on the crystal's structure and ground state.", "The gap of a halide in r²SCAN is typically 25 to 35% too narrow, by our tests."], "caution": "Some of these results are doubtful; see the notes after them.", "structure": {"cell": {"a": 6.443, "b": 6.62, "c": 11.196, "beta": 125.05}, "sites": [["Rb", "4e", 0.2364, 0.0467, 0.7494], ["K", "2a", 0, 0, 0], ["Tl", "2d", 0.5, 0, 0.5], ["F", "4e", 0.1881, 0.1872, 0.4589], ["F", "4e", 0.2662, 0.7322, 0.4493], ["F", "4e", 0.3584, 0.0332, 0.2723]], "relaxed_in": "r²SCAN", "starting_structure": "a calculated one from the Alexandria database"}, "values": {"sites": {"Rb": {"Vzz_1e21_V_per_m2": -2.36, "asymmetry": 0.08, "isotope": "87Rb", "quadrupole_coupling_size_MHz": 7.63, "highest_NQR_line_MHz": 3.82}, "K": {"Vzz_1e21_V_per_m2": -0.41, "asymmetry": 0.74, "Vzz_axis": "at 38° to its shortest bond (to F)", "isotope": "39K", "quadrupole_coupling_size_MHz": 0.599, "highest_NQR_line_MHz": 0.325}, "Tl": {"Vzz_1e21_V_per_m2": 1.61, "asymmetry": 0.86}, "F1": {"Vzz_1e21_V_per_m2": 8.86, "asymmetry": 0.08}, "F2": {"Vzz_1e21_V_per_m2": 8.85, "asymmetry": 0.08}, "F3": {"Vzz_1e21_V_per_m2": 9.03, "asymmetry": 0.01}}}, "ground_state": {"method": "r²SCAN", "program": "dft", "energy_above_hull_meV_per_atom": 0, "magnetic_order": "none"}, "notes_on_the_results": {"notes": ["Where the asymmetry is near 1, Vzz's sign and axis say little.", "The remaining notes are on the crystal's structure and ground state.", "Learned potentials relaxed some other structures of this formula and put them higher, and DFT didn't calculate them, so one may still be lower."]}, "run_times": {"this_property": ["r²SCAN single point with electric field gradients (20 atoms, 96 k-points): 11 s on 16 vCPUs (Intel Xeon)."]}}